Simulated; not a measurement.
{"material": "amorphous SiO₂/largely crystalline HfO₂ with an oxide layer of 75% Th and 25% Ge", "family": "dipole layers between amorphous silica and largely crystalline hafnia", "design": {"dopant": "Ge", "codopant": "Th", "share": 75}, "added_cations_1e14_per_cm2": {"Ge": 1.81, "Th": 5.44}, "method": "Learned potentials made this structure. NEP89 quenched the two films, and PET-MAD relaxed them, and then, with every mass set to 25 u, melted the middle of the stack at 5000 K, held it at 3200 K for 4.5 ps, cooled it to 1400 K in 9 ps and then to 100 K, and relaxed it. r²SCAN at 500 eV (PAW, Γ point, dipole correction) then relaxed it for up to 12 steps, towards 0.12 eV/Å. Atoms tagged 0 stayed where the potentials put them, and those tagged 2 moved as one body. The undoped stacks' and crystalline oxides' values were calculated beforehand in the DFT code, with the same PAW files. A threshold shift is the vacuum step of a blank, which is the same stack with a layer of HfO₂, less this stack's.", "check_against_measurements": "This method missed its check: for six elements, differences between mean shifts were 0.32 V off, where 0.25 was allowed and predicting no change gives 0.44. That supports a large change's direction, and not its size. The other quantities are unchecked. No measured shift was compared for Ge. No measured shift was compared for Th.", "limits": "There is no silicon channel, gate metal or fixed charge, and the layer was put at the interface by hand. The potentials have no explicit long-range electrostatics. PET-MAD's energies favour large dipoles more than r²SCAN's do, so it probably exaggerates differences between layers. The slab's free faces can set its gap. The melt's height is fixed by an assumed volume for each oxide, which the added thickness mostly repeats.", "note": "This is one small glass. Its step scatters from glass to glass by 0.6 to 1.2 V, depending on the layer, so only the mean of many is a prediction. A state's shares are as the DFT code divides it among the atoms, and another division would give other shares.", "zero_of_the_shifts": "The blank only adds HfO₂ to HfO₂, which should shift nothing, yet its vacuum step lies 0.26 ± 0.05 V from that of the stack with no layer, for an unknown cause. So the zero of these shifts is unsure by about that much, and those from the blank were mostly more negative than the measured ones.", "threshold_shift_of_all_cells_V": {"mean": -0.305, "standard_error": 0.062, "cells": 126, "mean_from_the_stack_with_no_layer": -0.036}, "r2SCAN": {"vacuum_step_hafnia_less_silica_eV": -0.786, "slab_gap_eV": 4.134, "highest_filled_state_shares": {"O": 0.95, "Si": 0.02, "Hf": 0.01, "Th": 0.02, "Ge": 0.0}, "lowest_empty_state_shares": {"O": 0.4, "Si": 0.0, "Hf": 0.59, "Th": 0.0, "Ge": 0.01}, "threshold_shift_V": -0.773, "largest_force_left_eV_per_angstrom": 0.578, "dopants": {"Ge": {"effective_coordination_number": 4.51, "oxygen_bond_angstrom": 1.821, "share_of_its_oxygens_on_Si": 0.56, "share_of_its_oxygens_on_Hf": 0.44}, "Th": {"effective_coordination_number": 5.83, "oxygen_bond_angstrom": 2.341, "share_of_its_oxygens_on_Si": 0.39, "share_of_its_oxygens_on_Hf": 0.64}}, "Si_O_Si_bridges": 40, "oxygens_on_one_Si": 16, "O_O_bonds": 0}, "structure_from_the_learned_potentials": {"cell_angstrom": [10.5, 10.5, 30.0], "elements": "O O Si O O O O Si Si O O Si O O O Si O O Si Si Si O O Si O O O Si O O Si Si O O O O O Si Si O O O Si Si O O Si O O Si O O O O O O O O O Si O Si Si O O O O Si Si O O Si O Hf O Hf O Hf Hf O O Hf Hf O O O O Hf O O O O O O O Hf O Hf O Hf O Hf O O Hf O O Hf O O O Hf O Hf O O O O O Hf O O O Hf O O O O Hf Hf O Hf Hf Hf O O O Hf O O O O O Hf O O O O Th Th O O O O O O O O Ge Th O Th O O Ge Th O Th", "tags": "011101000101001110010010000011001100010010101110111010100001101011110111112211121121222211222112111112122111222222221111121112121221121222211222111111111111111111111111", "positions_angstrom": [[2.293, 9.936, 7.408], [7.962, 0.698, 10.195], [3.825, 8.299, 13.685], [2.607, 5.452, 10.947], [10.026, 10.475, 7.613], [3.377, 1.848, 12.932], [7.614, 9.796, 6.304], [3.198, 8.731, 6.813], [0.568, 2.601, 8.881], [5.608, 0.178, 11.008], [9.346, 1.275, 5.516], [7.697, 8.127, 10.961], [1.461, 1.271, 8.888], [9.196, 4.045, 5.647], [7.753, 2.601, 14.831], [6.325, 6.514, 9.96], [7.556, 7.217, 19.143], [6.15, 9.936, 8.46], [1.002, 10.329, 8.307], [7.245, 2.278, 13.349], [3.392, 6.002, 7.69], [3.493, 7.612, 7.966], [5.156, 5.853, 10.833], [0.441, 7.893, 6.013], [5.853, 1.203, 6.498], [0.282, 7.858, 7.655], [1.754, 5.787, 7.756], [6.083, 5.442, 6.955], [9.026, 8.649, 10.253], [7.344, 8.946, 12.302], [0.398, 6.431, 8.465], [9.341, 2.633, 6.437], [7.735, 6.44, 10.888], [4.059, 4.907, 12.997], [2.081, 8.043, 5.741], [0.166, 2.857, 7.339], [4.703, 9.292, 6.332], [2.975, 4.226, 9.916], [6.062, 10.117, 6.843], [10.09, 9.16, 5.432], [6.837, 5.758, 15.97], [6.029, 2.026, 8.959], [3.872, 6.016, 11.798], [9.2, 10.286, 6.208], [0.936, 9.417, 9.693], [1.513, 3.755, 9.477], [0.094, 8.376, 10.592], [9.614, 5.577, 7.869], [9.915, 0.569, 12.112], [8.278, 6.546, 15.878], [9.884, 2.419, 9.994], [6.267, 6.156, 8.398], [3.546, 7.482, 12.286], [4.55, 5.86, 6.488], [4.881, 7.745, 19.536], [10.116, 6.56, 5.501], [7.469, 5.895, 6.182], [5.995, 3.833, 6.959], [8.076, 2.392, 7.416], [6.435, 0.571, 9.646], [4.937, 9.39, 13.275], [9.087, 5.544, 6.293], [9.072, 1.519, 11.116], [3.85, 4.76, 8.659], [0.28, 8.196, 12.19], [2.472, 8.93, 14.291], [6.305, 8.133, 10.1], [2.88, 1.851, 14.507], [6.465, 2.39, 7.441], [1.366, 1.334, 14.613], [0.366, 6.797, 10.028], [6.13, 10.055, 12.444], [6.388, 4.966, 20.788], [8.077, 1.541, 16.489], [4.63, 0.609, 22.559], [8.122, 1.871, 24.138], [2.565, 1.93, 20.367], [2.932, 3.424, 19.124], [1.066, 0.543, 20.431], [6.368, 3.022, 24.566], [7.753, 1.977, 18.552], [8.094, 0.677, 20.269], [9.868, 4.456, 23.035], [2.835, 4.68, 20.876], [4.63, 5.859, 22.553], [9.875, 0.58, 24.512], [1.119, 0.614, 22.554], [4.624, 7.118, 24.135], [9.791, 2.859, 17.127], [2.958, 9.93, 20.89], [9.878, 8.272, 24.565], [8.126, 8.587, 22.751], [4.627, 8.586, 22.746], [10.023, 1.947, 19.917], [9.24, 0.228, 15.658], [4.623, 1.871, 24.138], [4.678, 2.277, 19.107], [2.936, 8.628, 19.046], [4.415, 10.354, 18.674], [4.473, 6.06, 20.451], [0.59, 8.679, 16.029], [1.12, 1.871, 24.136], [10.022, 7.108, 20.048], [1.119, 3.338, 22.745], [1.122, 7.122, 24.131], [0.902, 4.3, 18.858], [6.492, 2.098, 20.708], [4.617, 1.389, 17.148], [6.379, 0.58, 24.509], [4.622, 3.333, 22.743], [2.872, 5.829, 24.497], [9.875, 9.708, 23.038], [8.118, 5.864, 22.554], [2.871, 4.452, 23.032], [8.12, 3.337, 22.747], [1.114, 5.862, 22.551], [6.371, 0.398, 16.774], [2.974, 5.552, 16.577], [9.806, 10.098, 20.957], [6.394, 3.439, 19.179], [5.899, 3.21, 13.134], [2.872, 8.269, 24.563], [4.22, 7.168, 14.797], [4.682, 0.774, 20.491], [9.937, 4.715, 20.99], [6.373, 5.829, 24.511], [8.252, 9.894, 18.698], [6.372, 8.27, 24.568], [2.348, 7.55, 16.052], [6.378, 9.704, 23.04], [8.13, 0.613, 22.556], [1.056, 5.887, 20.367], [8.306, 5.945, 20.411], [6.371, 4.456, 23.037], [10.487, 4.071, 14.116], [9.87, 3.023, 24.565], [2.872, 0.58, 24.505], [8.124, 7.119, 24.139], [2.871, 3.02, 24.563], [3.767, 8.422, 17.189], [6.347, 10.036, 20.761], [1.125, 8.588, 22.741], [9.869, 5.83, 24.507], [2.876, 9.704, 23.038], [1.562, 7.28, 18.119], [3.907, 0.984, 15.376], [2.659, 7.149, 20.494], [2.699, 2.592, 17.374], [0.178, 10.054, 14.117], [1.038, 4.234, 16.036], [8.768, 6.632, 14.302], [3.94, 3.193, 10.71], [3.006, 3.44, 14.901], [8.344, 4.397, 19.045], [7.955, 8.039, 16.515], [4.585, 4.767, 18.918], [6.774, 0.729, 13.32], [1.223, 9.826, 18.874], [4.31, 3.201, 12.414], [6.317, 8.775, 18.031], [5.716, 3.134, 16.97], [10.383, 5.885, 13.076], [9.579, 6.053, 16.763], [1.283, 6.249, 14.686], [9.773, 3.321, 18.831], [4.838, 4.924, 15.596], [8.239, 2.579, 12.091], [9.919, 8.282, 17.952]]}, "structure_after_r2SCAN": {"cell_angstrom": [10.5, 10.5, 30.0], "elements": "O O Si O O O O Si Si O O Si O O O Si O O Si Si Si O O Si O O O Si O O Si Si O O O O O Si Si O O O Si Si O O Si O O Si O O O O O O O O O Si O Si Si O O O O Si Si O O Si O Hf O Hf O Hf Hf O O Hf Hf O O O O Hf O O O O O O O Hf O Hf O Hf O Hf O O Hf O O Hf O O O Hf O Hf O O O O O Hf O O O Hf O O O O Hf Hf O Hf Hf Hf O O O Hf O O O O O Hf O O O O Th Th O O O O O O O O Ge Th O Th O O Ge Th O Th", "tags": "011101000101001110010010000011001100010010101110111010100001101011110111112211121121222211222112111112122111222222221111121112121221121222211222111111111111111111111111", "positions_angstrom": [[2.293, 9.936, 7.408], [7.963, 0.685, 10.082], [3.739, 8.428, 13.448], [2.591, 5.584, 10.84], [10.026, 10.475, 7.613], [3.591, 1.515, 12.643], [7.614, 9.796, 6.304], [3.198, 8.731, 6.813], [0.568, 2.601, 8.881], [5.609, 0.168, 10.971], [9.346, 1.275, 5.516], [7.692, 8.198, 10.894], [1.461, 1.271, 8.888], [9.196, 4.045, 5.647], [7.942, 2.684, 14.6], [6.351, 6.531, 9.949], [7.511, 7.786, 18.586], [6.15, 9.936, 8.46], [1.002, 10.329, 8.307], [7.206, 2.381, 13.218], [3.392, 6.002, 7.69], [3.493, 7.612, 7.966], [5.183, 5.849, 10.77], [0.441, 7.893, 6.013], [5.853, 1.203, 6.498], [0.282, 7.858, 7.655], [1.754, 5.787, 7.756], [6.083, 5.442, 6.955], [8.987, 8.685, 10.089], [7.407, 9.044, 12.228], [0.398, 6.431, 8.465], [9.341, 2.633, 6.437], [7.776, 6.502, 10.871], [4.077, 5.094, 12.917], [2.081, 8.043, 5.741], [0.166, 2.857, 7.339], [4.703, 9.292, 6.332], [2.948, 4.268, 9.926], [6.062, 10.117, 6.843], [10.09, 9.16, 5.432], [6.661, 6.272, 15.877], [6.029, 2.026, 8.959], [3.878, 6.116, 11.683], [9.2, 10.286, 6.208], [0.962, 9.414, 9.671], [1.496, 3.774, 9.469], [0.031, 8.42, 10.501], [9.614, 5.577, 7.869], [9.859, 0.646, 11.962], [8.149, 6.928, 15.606], [9.829, 2.483, 9.913], [6.267, 6.156, 8.398], [3.616, 7.652, 12.008], [4.55, 5.86, 6.488], [4.843, 8.21, 19.019], [10.116, 6.56, 5.501], [7.469, 5.895, 6.182], [5.995, 3.833, 6.959], [8.076, 2.392, 7.416], [6.416, 0.575, 9.624], [5.029, 9.381, 13.286], [9.087, 5.544, 6.293], [8.993, 1.583, 10.996], [3.85, 4.76, 8.659], [0.149, 8.271, 12.097], [2.359, 9.099, 13.894], [6.284, 8.146, 10.078], [2.938, 1.587, 14.126], [6.465, 2.39, 7.441], [1.33, 1.56, 14.312], [0.311, 6.814, 10.021], [6.149, 10.115, 12.412], [6.314, 5.456, 20.21], [8.172, 1.633, 16.298], [4.563, 1.109, 21.939], [8.055, 2.371, 23.518], [2.34, 2.481, 19.614], [2.884, 3.965, 18.391], [0.988, 1.036, 19.822], [6.301, 3.522, 23.947], [7.596, 2.388, 18.108], [8.01, 1.128, 19.728], [9.801, 4.957, 22.416], [2.803, 5.156, 20.191], [4.562, 6.359, 21.934], [9.808, 1.08, 23.892], [1.052, 1.114, 21.935], [4.557, 7.618, 23.515], [9.773, 3.162, 16.794], [2.891, 10.462, 20.298], [9.811, 8.772, 23.945], [8.058, 9.087, 22.132], [4.56, 9.086, 22.127], [9.884, 2.408, 19.456], [9.502, 0.348, 15.641], [4.556, 2.371, 23.518], [4.573, 2.725, 18.567], [2.868, 9.052, 18.572], [4.365, 10.72, 18.122], [4.439, 6.504, 19.857], [0.508, 8.667, 15.602], [1.053, 2.372, 23.517], [9.931, 7.595, 19.601], [1.052, 3.838, 22.126], [1.054, 7.622, 23.512], [0.88, 4.73, 18.235], [6.362, 2.583, 20.224], [4.592, 1.697, 16.681], [6.312, 1.081, 23.89], [4.555, 3.833, 22.123], [2.804, 6.329, 23.877], [9.808, 10.209, 22.419], [8.051, 6.364, 21.935], [2.804, 4.952, 22.413], [8.052, 3.837, 22.128], [1.047, 6.362, 21.932], [6.316, 0.71, 16.264], [2.748, 5.472, 16.292], [9.718, 10.529, 20.325], [6.319, 3.877, 18.67], [5.86, 3.313, 13.121], [2.805, 8.769, 23.943], [3.989, 7.254, 14.558], [4.644, 1.221, 19.916], [9.903, 5.128, 20.28], [6.306, 6.329, 23.891], [8.138, 10.437, 18.038], [6.305, 8.771, 23.949], [2.148, 7.492, 15.776], [6.311, 10.204, 22.421], [8.063, 1.114, 21.937], [1.042, 6.433, 19.68], [8.243, 6.438, 19.79], [6.304, 4.956, 22.418], [10.519, 3.997, 13.484], [9.803, 3.523, 23.945], [2.805, 1.08, 23.886], [8.057, 7.619, 23.519], [2.804, 3.521, 23.943], [3.592, 8.585, 16.745], [6.278, 10.506, 20.206], [1.057, 9.089, 22.121], [9.802, 6.33, 23.887], [2.808, 10.205, 22.418], [1.463, 7.513, 17.831], [3.742, 0.74, 15.195], [2.65, 7.654, 20.067], [2.676, 2.81, 16.755], [0.162, 10.12, 13.879], [1.004, 3.952, 15.422], [8.621, 6.606, 14.068], [3.838, 3.291, 10.822], [3.291, 3.256, 14.274], [8.228, 4.822, 18.494], [7.862, 8.54, 15.865], [4.611, 5.249, 18.252], [6.769, 0.82, 13.254], [1.165, 10.224, 18.311], [4.178, 3.226, 12.558], [6.142, 9.088, 17.326], [5.671, 3.449, 16.462], [10.207, 5.93, 12.744], [9.341, 6.623, 16.655], [1.133, 6.183, 14.372], [9.772, 3.879, 18.465], [4.821, 5.19, 15.342], [8.091, 2.644, 11.874], [9.776, 8.817, 17.516]]}, "run_times": ["melt and quench of 2 cells with the learned potential PET-MAD, 64 runs (168 atoms): 3,576 to 6,918 s each on 4 vCPUs (AMD EPYC, Intel Xeon).", "r²SCAN relaxation, 127 runs (168 atoms): 183 to 1,219 s each on 16 vCPUs (AMD EPYC, Intel Xeon).", "HSE06 single point, 4 runs (168 atoms): 518 to 1,259 s each on 16 vCPUs (AMD EPYC, Intel Xeon)."]}